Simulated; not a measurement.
{"formula": "Nb2CrFe", "space_group": "P4/mmm", "property": "optical response and colour of a metal", "method": {"name": "r²SCAN", "program": "dft", "known_error": "In our tests on 21 metals, its reflectance near 633 nm missed the measured one by 4 percentage points in the median, but by 19 to 28 in copper, TiN and AuAl₂, and in an earlier test by 38 in VN."}, "notes": ["The spectrum is that of independent particles, without local fields or spin–orbit coupling. The free electrons' damping isn't calculated, but taken as 0.1 eV. The transitions between bands are smeared by 0.1 eV, and their lifetimes, which would smooth peaks and dips, are left out.", "A reflectance is a flat surface's at normal incidence, and the colour is that of its mirror reflection in daylight. They and ε are means over polarisations. The film is free-standing and has that mean ε, and the sunlight is AM1.5G. The sphere is far smaller than the wavelength, and a value for a range is a mean over photon energy.", "These are the figures of the magnetic order that is given, and can change much with that order. The plasma energy and colour can be far off if the moments are false.", "The lowest plasmon is taken as the first energy at which ε₁ rises through zero with an ε₂ under 2, or under 5 if that zero is sharp. The strongest peak of energy loss can lie far higher. Over 8 eV ε₁ often grazes zero, so the plasmon can be many eV wide, and another zero could have counted. Its energy hasn't been tested against measurement.", "The remaining notes are on the crystal's structure and ground state.", "r²SCAN puts the magnetic metals Cr, Fe and Co too low in energy beside many of their compounds, so one that has been made can seem unstable, most of all where that element is among its competing phases.", "r²SCAN can give a metal moments that are too large, or that the real one lacks, and can choose the wrong order."], "structure": {"cell": {"a": 4.35, "c": 3.101}, "sites": [["Nb", "2e", 0, 0.5, 0.5], ["Cr", "1a", 0, 0, 0], ["Fe", "1c", 0.5, 0.5, 0]], "relaxed_in": "r²SCAN", "starting_structure": "a calculated one from the Alexandria database"}, "values": {"unscreened_plasma_energy_of_free_electrons_eV": 5.65, "least_unscreened_plasma_energy_over_polarisations_eV": 5.59, "polarisation_of_plasmon_and_onset": "none, as they are those of the mean ε", "lowest_plasmon_eV": 11.04, "interband_onset_eV": null, "reflectance_percent": {"450 nm": 58, "550 nm": 57, "633 nm": 58, "650 nm": 57}, "permittivity_at_633_nm": {"ε1": 4.7, "ε2": 30}, "interband_ε2": {"0.5 eV": 63, "0.75 eV": 50, "1 eV": 31, "1.25 eV": 34, "1.5 eV": 31, "2 eV": 29, "3 eV": 25, "5 eV": 15}, "colour_CIELAB": {"L*": 81, "a*": 0, "b*": -1, "C*": 1}, "sunlight_absorbed_by_an_opaque_piece_percent": 38, "daylight_through_a_10_nm_film_percent": 15, "width_of_hyperbolic_range_eV": 0.0, "absorption_of_a_small_sphere_in_water_um2_per_um3": {"400 to 700 nm": 9.4, "700 to 1350 nm": 4.4}, "mean_interband_ε2_from_800_to_2500_nm": 40}, "ground_state": {"method": "r²SCAN", "program": "dft", "energy_above_hull_meV_per_atom": 124, "magnetic_order": "ferromagnetic"}, "notes_on_the_results": {"notes": ["The free electrons' plasma energy is 5.65 eV (5.7 across c and 5.6 along c). The mean ε₁ first rises through zero at 1.42 eV, but with an ε₂ of 33 that is too damped to count as a plasmon. The lowest zero that is sharp, or has little loss, is the plasmon at 11.04 eV.", "The mean ε₂ of the transitions between bands is already over 1 at 0.3 eV, the lowest energy that is looked at, so no onset is given. A clear window, in which it stays under 1 just above the plasmon, is looked for only where the plasmon lies under 5 eV.", "At 633 nm, depending on the polarisation, it reflects 57% across c and 59% along c, a contrast of 2 points.", "The absorption of a small sphere of it in water has no strong, clear peak between 0.5 and 5 eV, but rises to 30 μm² per μm³ by 5 eV. The sphere's plasmon needs ε₁ near −3.5 and a small ε₂.", "From 1.16 eV to 1.51 eV, ε₁ is negative for one polarisation and positive for another, and that is the widest of several such stretches. But to count as hyperbolic it has to be larger in size than ε₂ in both, and no such range is 0.05 eV wide. Within that stretch it comes nearest at 1.35 eV, where ε is −2.4 + 34i across c and 2.6 + 35i along c."]}, "run_times": {"this_property": ["r²SCAN single point with independent-particle optics (4 atoms, 3,564 k-points, 891-point k-mesh for the optics, 70 bands, k·p interpolation between the k-points, spin-polarised): 86 s on 4 vCPUs (Intel Xeon)."]}}